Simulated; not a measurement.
{"formula": "Bi2O(SO4)2", "space_group": "P-1", "property": "Bader charges", "method": {"name": "r²SCAN, with Bader's analysis of the density", "program": "our DFT code", "known_error": "In our tests on over 100 crystals, our DFT code's and VASP's mean charges of an element differed by 0.01 e in the median, and by about 0.3 e at most, in perchlorates, where our DFT code's match a calculation with all the electrons."}, "notes": ["Sites are numbered by element in the order of the structure's list, and are given only where an element's atoms differ by 0.05 e or more.", "A Bader charge is not an oxidation state: in a salt it's usually smaller, and in an alloy it also counts how the atoms share the space.", "Our own script averages the atoms' charges, and gives any maximum of the density on a bond between two like atoms of a non-metal or metalloid to those atoms.", "The values leave out spin–orbit coupling.", "The remaining notes are on the crystal's structure and ground state.", "With spin–orbit coupling a gap in r²SCAN is usually too narrow, so it needn't be nearer the real one than the gap without."], "caution": "The crystal's structure or ground state is in some doubt; see the notes after the results.", "values": {"mean_charges_e": {"Bi": 2.14, "S": 4.07, "O": -1.38}, "charges_of_unlike_sites_e": {"Bi1": 2.23, "Bi2": 2.12, "Bi3": 2.11, "Bi4": 2.08, "Bi5": 2.14, "Bi6": 2.13, "O1": -1.4, "O2": -1.41, "O3": -1.39, "O4": -1.39, "O5": -1.43, "O6": -1.42, "O7": -1.38, "O8": -1.42, "O9": -1.4, "O10": -1.2, "O11": -1.42, "O12": -1.41, "O13": -1.39, "O14": -1.2, "O15": -1.21, "O16": -1.39, "O17": -1.39, "O18": -1.4, "O19": -1.41, "O20": -1.4, "O21": -1.38, "O22": -1.4, "O23": -1.43, "O24": -1.38, "O25": -1.39, "O26": -1.41, "O27": -1.4}, "mean_basin_volumes_Å3": {"Bi": 18.5, "S": 3.5, "O": 14.9}}, "structure": {"cell": {"a": 6.752, "b": 11.268, "c": 14.283, "alpha": 79.68, "beta": 88.19, "gamma": 89.53}, "sites": [["Bi", "2i", 0.1561, 0.0062, 0.3629], ["Bi", "2i", 0.1679, 0.4571, 0.8447], ["Bi", "2i", 0.2242, 0.1359, 0.8696], ["Bi", "2i", 0.2493, 0.3676, 0.6217], ["Bi", "2i", 0.321, 0.2688, 0.0888], ["Bi", "2i", 0.3195, 0.7034, 0.6257], ["S", "2i", 0.1844, 0.8133, 0.8141], ["S", "2i", 0.2005, 0.314, 0.3298], ["S", "2i", 0.2562, 0.6675, 0.401], ["S", "2i", 0.263, 0.9462, 0.1152], ["S", "2i", 0.3176, 0.5728, 0.0793], ["S", "2i", 0.3354, 0.0822, 0.5839], ["O", "2i", 0.0215, 0.7765, 0.8841], ["O", "2i", 0.0411, 0.2915, 0.404], ["O", "2i", 0.0951, 0.5971, 0.3708], ["O", "2i", 0.1068, 0.8897, 0.0689], ["O", "2i", 0.1071, 0.8706, 0.7199], ["O", "2i", 0.1293, 0.3758, 0.2386], ["O", "2i", 0.1633, 0.6255, 0.1334], ["O", "2i", 0.1832, 0.7876, 0.4147], ["O", "2i", 0.1959, 0.0097, 0.5352], ["O", "2i", 0.1947, 0.3043, 0.7694], ["O", "2i", 0.1811, 0.9776, 0.206], ["O", "2i", 0.2153, 0.1269, 0.6594], ["O", "2i", 0.2266, 0.4677, 0.042], ["O", "2i", 0.2326, 0.2783, 0.9486], ["O", "2i", 0.2533, 0.5237, 0.6871], ["O", "2i", 0.2906, 0.1943, 0.3148], ["O", "2i", 0.2959, 0.703, 0.7941], ["O", "2i", 0.3245, 0.06, 0.0509], ["O", "2i", 0.3233, 0.8918, 0.8497], ["O", "2i", 0.327, 0.6018, 0.4952], ["O", "2i", 0.3646, 0.3808, 0.3634], ["O", "2i", 0.3842, 0.6607, 0.9955], ["O", "2i", 0.4159, 0.1832, 0.5157], ["O", "2i", 0.4225, 0.6781, 0.3308], ["O", "2i", 0.4301, 0.8624, 0.135], ["O", "2i", 0.4826, 0.5243, 0.1399], ["O", "2i", 0.4943, 1.0007, 0.6275]], "relaxed_in": "r²SCAN", "starting_structure": "a measured one from the Crystallography Open Database"}, "ground_state": {"method": "r²SCAN", "program": "our DFT code", "energy_above_hull_meV_per_atom": 0, "magnetic_order": "none"}, "notes_on_the_results": {"notes": ["The remaining notes are on the crystal's structure and ground state.", "The ground state's band edges weren't searched for again with spin–orbit coupling, so its gap with that may be too wide.", "Without spin–orbit coupling, a wide gap in r²SCAN of an oxide of Bi is typically within about 10% of the measured edge of absorption."]}, "run_times": {"this_property": ["Our DFT code, r²SCAN single point with Bader charges (78 atoms, 48 k-points): 1.9 min on 16 vCPUs (AMD EPYC)."]}}